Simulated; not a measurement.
{"film": "Ru", "face": "Ru(0001)", "precursor": "Ru(dmbd)(CO)3", "co_reactants": ["HCHO"], "abbreviations": {"dmbd": "2,3-dimethylbutadiene, C6H10"}, "about": "A calculated cycle of thermal atomic layer deposition (ALD), in growth on one face of the film itself, so it says nothing of nucleation on another material. Its values are calculated, and use a measurement only where they say so. The precursor and the process may never have been tried, and volatility wasn't calculated. * marks an adsorbed species, (g) a gas and (s) a solid. Formulas show which atoms are joined, and no multiple bonds.", "caveat": "In rev-vdW-DF2's tests of this slab with Cl, CO and an adatom, a finer k-mesh than the energies' moved an energy of adsorption by up to 0.01 eV (0.5%), a wider cell (where the site was the same) by 0.01 eV (0.6%), and more held layers by 0.07 eV (3.3%), where the percentages are of those energies' mean size.", "series": ["Thermal ALD on Ru(0001) with HCHO, in which the metal's precursor changes", "Thermal ALD on Ru(0001) from Ru(dmbd)(CO)3, in which the co-reactant changes", "Thermal ALD from Ru(dmbd)(CO)3 and HCHO, in which the film or its face changes"], "conditions": "Ru(dmbd)(CO)3 at 10 Pa for 2 s, then HCHO at 100 Pa for 10 s, each followed by 5 s in vacuum.", "method": {"slab": "The slab was cut from the crystal at rev-vdW-DF2's lattice (a = 2.711, c = 4.276 Å), and is 6.4 Å thick, with its lowest 50% of atoms held.", "dft": "Plane-wave PAW DFT in our DFT code. Each adsorbed fragment and each step was calculated alone on a slab about 11 to 14 Å wide. Learned potentials proposed poses and paths, and rev-vdW-DF2 gave the structures and the adsorbates' harmonic vibrations. r²SCAN+rVV10, optB88-vdW and RPBE are single points on those. optB88-vdW is close kin to rev-vdW-DF2, so their agreement shows little. RPBE has no dispersion, and can leave a molecule unbound on those structures, which acts as a false barrier to its landing, so its kinetics means little for bulky precursors.", "network": "The steps were listed by rule: the loss of each ligand, the scissions of small fragments, chosen transfers of H and of ligands, and the ways to volatile products. A step outside that list may be faster. A metal complex or silane that any of our cycles doses is taken only in the pose in which it lands, even where a step makes it on the face. Some have a form that is lower by 0.2 to about 2 eV, so such a step can be far too slow. A larger ligand breaks down only by the one or two routes that a rough search with the learned potential PET-MAD found easiest, and takes H in one order. That choice matters: for one Ru precursor, adding other cycles' carbon fragments cut the growth 7 to 600 times, and the precursor's own deposition thousands of times.", "rates": "Harmonic transition-state theory, on the adsorbates' own modes less a saddle's lowest, with those under 50 cm⁻¹ raised to that, and ideal gases with their full entropy. There's no tunnelling, and equivalent paths count once. Diffusion and a molecule's landing in its adsorbed state are assumed to have no barrier. An atom joins or leaves a solid, with no barrier, as a bare adatom. On a flat face a lone one usually lies well above the solid, so the last ligand may leave more easily at a real step or island. A metal atom can also do so with one of the face's O, as at a kink, and in a further run with one halogen. Either can give etching, which may or may not be real. Where DFT's layers of a compound film's own elements, or of Al or Zn, gather into islands, atoms also pass straight between those and the solids, which can speed etching as well as growth, though a step's values are a lone adatom's. Other atoms first have to leave theirs.", "simulation": "Our own mean-field rate equations, with 15 sites a nm² and nothing fitted to measurements, ran from the clean face for up to 100 cycles. Residues can go on building up for thousands, so even a growth that isn't marked as still changing may later fall, or stop. By-products never return, one with a metal, Si or B but no C or H leaves no faster than its vapour pressure in that functional allows (where it isn't also a reactant, and the calculated solids and 100 Pa of O2 can make it up; RPBE's is often many powers of ten above the others', and can give false etching), and the face keeps its structure. In a cycle, residues stay on top and block the face, and a solid that their chemical potentials favour is only noted. The precursor was also run by itself, on the steps that all its cycles on this face share, and once more with its metal's carbides, nitrides, oxides and phosphides free to grow and one atomic layer of the film within reach. Any carbon of its own can also become graphite, with no barrier, in a third such run, and in no other. In those three its own O, and its N except on a nitride, are crowded as its other fragments are. No other solid has a surface of its own, so the model can miss the growth of an oxide that ends a real window. The cycles ended sooner only where they repeated exactly, or were very slow to integrate. Any others are marked as still changing if their deposit varied by over 5% plus 0.005 atoms a nm² in the last 30, unless they swing. A swing's mean can depend on the time steps. Bare foreign adatoms that are under 1e-20 a site name no solid, unless the face also holds islands of them, or bare carbon chains.", "crowding": "A fragment's binding weakens as in DFT's layers of it, or of one with the same two or more atoms other than H, and steeply beyond the densest, which a small cell can make too sharp for a large ligand. Any other, and NH3, is raised by the layer's spreading pressure times its van der Waals footprint, and if it's volatile by at most its binding. Any attraction in DFT's layers is left out, unless single atoms gather into islands. A gas with a calculated vapour pressure counts as volatile above 1e-4 Pa, a sharp switch that can itself start or stop the growth. Only this cycle's own layers lend their curves, so another cycle on this face may crowd the same fragment differently. A molecule that may lie on top of the layer takes almost no room, so one that evaporates slowly can pile up past a layer. A metal complex's saddle is raised as its reactants are, and any other by the mean of its two sides. There are no hydrogen bonds between unlike species, so NH3 and H2O are hindered too much. In 5678 of our rev-vdW-DF2 calculations of a fragment or a saddle in a layer of another, made after this rule was chosen, the mean rise was 0.52 eV, and 0.80 eV by this rule, whose mean error was 0.50 eV (77% of the rises' mean size). 40% of those layers were of O, CO, Cl or F, and 75% on pure metals. A full layer can jam, since a step's products need their whole size in it, which can give a false lack of growth. Growth can be very sensitive to those sizes: making one residue 7% smaller cut one cycle's a hundredfold, and giving fragments that differ only in H their own sizes, in place of one, moved some onsets by over 200 K, in several functionals alike. The model also assumes that H crowds only H, that bare metal atoms crowd only each other, that a co-reactant's own O, N, halogen, Si, B, Al or Zn species crowd only each other (but for O beside a halide or oxide precursor), and that all the rest crowd each other. In DFT's layers those groups do crowd each other. The assumption stands in for a real layer's defects and for reactions on top of it, so the groups' amounts can add up to more than a real face holds. One further run has a single group. Where a layer was calculated in two cells, and its lone fragment binds more strongly in the wider one than in the narrower, that gain is left out, as is any smaller repulsion."}, "checks_against_measurements": ["This model missed our pass mark against published processes (70% of each outcome right, and temperatures within 50 K, better than guessing their median and 75% in order). So did an earlier version, whose cases guided its changes. It ran at its own doses, on flat faces, and is fitted to no case, but wasn't built blind to any. Growth counted, self-limited or not, at any temperature that the paper tried, unless one foreign solid stayed favoured. The figures are rev-vdW-DF2's. Its new cases are too few for a pass. Of 6 processes that grew the metal, it grew it in 3, but all of those are just old cases with one more dose. In 6 that grew an oxide or a nitride, it grew no metal, but nothing else either. For 7 precursors, its temperatures of decomposition were a mean 219 K from the published ones (42% of the absolute temperature; +162 K with its sign), or 120 K (23%; +40 K) if their carbon can become graphite, against 85 K for guessing their median. Many of the published ones are only upper bounds, and one is disputed. On the old cases, which are no test of the changes, it grew the metal in 19 of the 24 that did (RPBE in 4, and rev-vdW-DF2 in 2 if every adsorbate crowds every other), and wrongly in 3 of the 11 that didn't. It was off by 78 K (16%; +58 K) in 18 lowest reported temperatures of growth, against 47 K for guessing, and by 267 K (50%; +255 K) in 8 of decomposition, or 126 K (24%; +37 K) with graphite, against 86 K. Temperatures outside 50 to 650 °C count as those ends, and without graphite 9 of the 15 precursors didn't decompose below 650 °C. Most of the processes that grew the metal burn the ligands of Ru, Rh or Ir, and none confirms the model's growth from a chloride, or of a silicide or an aluminide.", "Against the tabulated enthalpies of 26 whole reactions of 12 precursors (halides, carbonyls and RuO₄), for each molecule of precursor, the mean absolute error was 1.57 eV (47% of the mean size) in rev-vdW-DF2, 1.59 (47%) in r²SCAN+rVV10, 1.94 (57%) in optB88-vdW and 1.76 (52%) in RPBE. Every one was too far uphill in every method, so the methods' spread doesn't show this error. VASP repeated three of them in all but RPBE, and was a further 0.05 to 0.36 eV uphill (2% to 13% of the error). In rev-vdW-DF2, 93 differences between them of over 0.3 eV (5.1 on average) were 15% off, and 95% had the right sign. So rev-vdW-DF2 missed our pass mark (0.5 eV and 15%). For 3 that burn two precursors' ligands, the mean absolute error was 5.53 eV (8.9% of the mean size) in rev-vdW-DF2, 4.46 (7.1%) in r²SCAN+rVV10, 5.67 (9.1%) in optB88-vdW and 4.88 (7.8%) in RPBE. So rev-vdW-DF2 missed our pass mark (the same).", "Against 15 barriers of small molecules on Ru, Rh, Ir and NiAl, derived from measurements (three are those of functionals that match molecular beams, one of them RPBE), the mean absolute error was 0.41 eV (46% of the mean size) in rev-vdW-DF2, 0.50 (55%) in r²SCAN+rVV10, 0.35 (39%) in optB88-vdW and 0.16 (18%) in RPBE. On average rev-vdW-DF2 put the 7 from the gas 0.56 eV (77%) too low, the 5 splittings on the surface 0.29 eV (31%) too low and the 3 recombinations 0.28 eV (22%) too high. In rev-vdW-DF2, 29 differences between them of over 0.2 eV (0.87 on average) were 58% off, and 86% had the right sign. So rev-vdW-DF2 missed our pass mark (0.2 eV and 25%, with differences under 50% off and 85% right in sign). RPBE met it. Trends between faces are barely tested. No measured case had a halogen, a precursor or a large ligand, or was on Mo or a silicide.", "Against 9 binding energies of H, O and small molecules on Ru, Rh and Ir, derived from measurements, the mean absolute error was 0.33 eV (29% of the mean size) in rev-vdW-DF2, 0.49 (43%) in r²SCAN+rVV10, 0.33 (29%) in optB88-vdW and 0.29 (25%) in RPBE. In rev-vdW-DF2, all of them were too strong. RPBE's error is mostly that of NH₃ and two alkanes, which it binds too weakly or not at all. In rev-vdW-DF2, 7 differences between them of over 0.2 eV (0.61 on average) were 25% off, and 100% had the right sign. So rev-vdW-DF2 missed our pass mark (0.2 eV and 25%, with differences under 50% off and 85% right in sign). Trends between faces are barely tested. No measured case had a halogen, a precursor or a large ligand, or was on Mo or a compound."], "this_network": {"fragments": 60, "steps": {"with a saddle": 81, "with no saddle on their lowest proposed path": 4, "with an estimated top": 3}, "layers": 11}, "how_steps_are_given": "Each functional's list is the reaction energy and the barrier (electronic, in eV), and log10 of the rate constant per second at 200, 300 and 400 °C. All are for the bare face, and count from reactants that lie apart, so crowding changes them. A rate is the constant times each reactant's coverage, and a landing's is for one site at its dose's pressure. The bonds and the prefactor are rev-vdW-DF2's, and the prefactor goes with the electronic barrier at 300 °C. The lists of fastest steps rank only scissions, chosen transfers and desorption, and not additions or most other reverse steps, which may be faster.", "cycle": {"simulation": "rev-vdW-DF2's at 375 °C", "outcome": "self-limited growth, with solid C favoured", "its last cycle's balance for each Ru atom, to two figures, without traces but with side reactions, which an endless supply of gas can make huge": "Ru(dmbd)(CO)3(g) + 580000 HCHO(g) → Ru(s) + 0.3 CH3CCH(g) + 0.072 C2H4(g) + 2.7 CO2(g) + 3.8 C2H2(g) + 580000 CO(g) + 580000 H2(g)", "route": "One closed route along that cycle's net flows, for one unit of Ru. Others run beside it, so its net reaction needn't be the balance.", "net": {"reaction": "Ru(dmbd)(CO)3(g) + 2 HCHO(g) → Ru(s) + 3 C2H2(g) + 5 CO(g) + 4 H2(g)", "electronic energy, and free energy at 200, 300 and 400 °C with each gas at 1 bar, in eV": {"rev-vdW-DF2": [11.39, 4.12, 2.85, 1.58], "r²SCAN+rVV10": [12.22, 4.94, 3.67, 2.4], "optB88-vdW": [11.06, 3.78, 2.51, 1.24], "RPBE": [10.27, 2.99, 1.73, 0.46]}, "agreement": "The functionals agree on the sign at 300 °C, where they differ by up to 1.94 eV, or 72% of its mean size.", "by_other_methods": {"about": "Enthalpy at 298 K, partly from measurement. The gases and the solid's free atoms are in each method, in Gaussians, with rev-vdW-DF2's vibrations. The atoms condense by their elements' measured enthalpies of sublimation (CRC Handbook, 2000), and a compound forms from its elements in rev-vdW-DF2. It has no spin–orbit coupling, whose lowering of a heavy atom would put deposition further downhill. No rate or simulation uses it. Against the tabulated enthalpies of 12 reductions of gaseous halides and oxides by H₂, the mean absolute error was 0.46 eV (20% of the mean size) in ωB97M-V, 0.55 (23%) in ωB97M(2) and 0.35 (15%) in CCSD(T). So ωB97M-V missed our pass mark (0.5 eV and 15%). On the 26 reactions by which the slabs' methods were checked, the mean absolute error was 0.72 eV (21% of the mean size) in ωB97M-V, 0.85 (25%) in ωB97M(2) and 0.32 (9.4%) in CCSD(T). On the 3 that burn ligands, the mean absolute error was 1.68 eV (2.7% of the mean size) in ωB97M-V, 1.68 (2.7%) in ωB97M(2) and 0.32 (2.1%) in CCSD(T) (on the 1 that gave a value). No scored case had Rh or Ir.", "enthalpy_at_25_°C_eV": {"CCSD(T)": 8.51, "ωB97M-V": 8.35, "ωB97M(2)": 9.16}}}, "doses": [{"dose": "Ru(dmbd)(CO)3", "sum": "Ru(dmbd)(CO)3(g) + 2 O* → Ru(s) + 2 C2H2(g) + 5 CO(g) + 3 H2(g)", "steps": [{"step": "Ru(dmbd)(CO)3(g) → Ru(dmbd)(CO)3*", "rev-vdW-DF2": [-3.77, 0.0, 3.7, 3.7, 3.6], "r²SCAN+rVV10": [-4.39, 0.0, 3.7, 3.7, 3.6], "optB88-vdW": [-3.63, 0.0, 3.7, 3.7, 3.6], "RPBE": [-0.92, 0.0, 3.7, 3.7, 3.6]}, {"step": "Ru(dmbd)(CO)3* → Ru(dmbd)(CO)2* + CO*", "rev-vdW-DF2": [-0.43, 0.2, 10.1, 10.6, 10.9], "r²SCAN+rVV10": [-0.44, 0.17, 10.5, 10.9, 11.1], "optB88-vdW": [-0.41, 0.27, 9.4, 10.0, 10.4], "RPBE": [-0.95, 0.0, 12.6, 12.6, 12.6], "bonds_at_the_saddle": "Ru–C 2.49 Å", "log10_prefactor": 12.4}, {"step": "Ru(dmbd)(CO)2* → Ru(dmbd)(CO)* + CO*", "rev-vdW-DF2": [-0.05, 0.44, 9.2, 10.1, 10.7], "r²SCAN+rVV10": [-0.13, 0.5, 8.6, 9.6, 10.3], "optB88-vdW": [-0.12, 0.29, 10.9, 11.5, 11.9], "RPBE": [0.03, 0.04, 13.0, 13.1, 13.1], "bonds_at_the_saddle": "Ru–C 3.05 Å", "log10_prefactor": 14.0}, {"step": "Ru(dmbd)(CO)* → Ru(dmbd)* + CO*", "rev-vdW-DF2": [-0.03, 0.3, 9.4, 10.1, 10.6], "r²SCAN+rVV10": [0.04, 0.36, 8.8, 9.6, 10.2], "optB88-vdW": [-0.13, 0.19, 10.6, 11.1, 11.4], "RPBE": [-0.71, 0.0, 13.0, 13.1, 13.1], "bonds_at_the_saddle": "Ru–C 2.79 Å", "log10_prefactor": 12.7}, {"step": "Ru(dmbd)* → Ru(CH3C(CH)C(CH2)CH3)* + H*", "rev-vdW-DF2": [-0.22, 0.38, 9.9, 10.3, 10.5], "r²SCAN+rVV10": [-0.32, 0.29, 10.9, 11.1, 11.2], "optB88-vdW": [-0.03, 0.58, 7.8, 8.5, 9.0], "RPBE": [0.38, 0.98, 3.6, 5.1, 6.1], "bonds_at_the_saddle": "C–H 1.65 Å", "log10_prefactor": 13.6}, {"step": "Ru(CH3C(CH)C(CH2)CH3)* → Ru* + CH3C(CH)C(CH2)CH3*", "rev-vdW-DF2": [-0.36, 0.23, 10.5, 10.8, 11.1], "r²SCAN+rVV10": [-0.39, 0.22, 10.5, 10.9, 11.1], "optB88-vdW": [-0.26, 0.27, 9.9, 10.4, 10.7], "RPBE": [-0.15, 0.51, 7.5, 8.3, 9.0], "bonds_at_the_saddle": "Ru–C 2.23 Å", "log10_prefactor": 12.8}, {"step": "CH3C(CH)C(CH2)CH3* → CH3C(C)C(CH2)CH3* + H*", "rev-vdW-DF2": [-0.33, 0.25, 11.4, 11.7, 12.0], "r²SCAN+rVV10": [-0.37, 0.25, 11.4, 11.8, 12.0], "optB88-vdW": [-0.31, 0.27, 11.2, 11.6, 11.8], "RPBE": [-0.33, 0.25, 11.4, 11.7, 12.0], "bonds_at_the_saddle": "C–H 1.59 Å", "log10_prefactor": 13.9}, {"step": "CH3C(C)C(CH2)CH3* → CH3C(C)C(CH)CH3* + H*", "rev-vdW-DF2": [-0.56, 0.18, 12.2, 12.4, 12.5], "r²SCAN+rVV10": [-0.62, 0.16, 12.5, 12.6, 12.7], "optB88-vdW": [-0.47, 0.27, 11.3, 11.6, 11.9], "RPBE": [-0.53, 0.21, 11.9, 12.1, 12.3], "bonds_at_the_saddle": "C–H 1.49 Å", "log10_prefactor": 14.0}, {"step": "CH3C(C)C(CH)CH3* → CH3C(C)CCH3* + CH*", "rev-vdW-DF2": [0.05, 0.79, 4.9, 6.4, 7.4], "r²SCAN+rVV10": [-0.07, 0.83, 4.5, 6.0, 7.1], "optB88-vdW": [0.05, 0.81, 4.8, 6.2, 7.3], "RPBE": [0.14, 0.83, 4.5, 6.0, 7.1], "bonds_at_the_saddle": "C–C 1.94 Å", "log10_prefactor": 13.3}, {"step": "CH3C(C)CCH3* → CH3C(C)CCH2* + H*", "rev-vdW-DF2": [-0.33, 0.33, 10.5, 10.9, 11.2], "r²SCAN+rVV10": [-0.35, 0.35, 10.2, 10.7, 11.1], "optB88-vdW": [-0.26, 0.41, 9.7, 10.2, 10.7], "RPBE": [-0.22, 0.42, 9.6, 10.2, 10.6], "bonds_at_the_saddle": "C–H 1.55 Å", "log10_prefactor": 13.8}, {"step": "CH3C(C)CCH2* → CH3C(C)CCH* + H*", "rev-vdW-DF2": [-0.32, 0.38, 10.3, 10.9, 11.2], "r²SCAN+rVV10": [-0.39, 0.34, 10.7, 11.2, 11.5], "optB88-vdW": [-0.21, 0.48, 9.3, 10.0, 10.5], "RPBE": [-0.26, 0.42, 9.9, 10.5, 10.9], "bonds_at_the_saddle": "C–H 1.52 Å", "log10_prefactor": 14.2}, {"step": "CH3C(C)CCH* → CH3CC* + CHC*", "rev-vdW-DF2": [0.06, 1.25, 0.7, 2.9, 4.5], "r²SCAN+rVV10": [-0.05, 1.25, 0.6, 2.9, 4.5], "optB88-vdW": [0.12, 1.32, 0.0, 2.3, 4.0], "RPBE": [0.09, 1.33, -0.2, 2.2, 3.9], "bonds_at_the_saddle": "C–C 1.92 Å", "log10_prefactor": 13.9}, {"step": "CH3CC* → CH3C* + C*", "rev-vdW-DF2": [-0.33, 0.95, 3.1, 4.8, 6.0], "r²SCAN+rVV10": [-0.43, 0.98, 2.9, 4.6, 5.9], "optB88-vdW": [-0.35, 0.95, 3.2, 4.9, 6.1], "RPBE": [-0.28, 0.96, 3.0, 4.7, 5.9], "bonds_at_the_saddle": "C–C 2.07 Å", "log10_prefactor": 13.2}, {"step": "CH3C* → CH2C* + H*", "rev-vdW-DF2": [-0.1, 0.47, 8.3, 8.9, 9.4], "r²SCAN+rVV10": [-0.18, 0.42, 8.8, 9.3, 9.8], "optB88-vdW": [-0.01, 0.56, 7.3, 8.1, 8.7], "RPBE": [0.08, 0.64, 6.5, 7.5, 8.2], "bonds_at_the_saddle": "C–H 1.61 Å", "log10_prefactor": 13.1}, {"step": "CH2C* → CHC* + H*", "rev-vdW-DF2": [-0.1, 0.81, 6.2, 7.5, 8.4], "r²SCAN+rVV10": [-0.18, 0.77, 6.6, 7.8, 8.7], "optB88-vdW": [0.03, 0.94, 4.8, 6.3, 7.4], "RPBE": [0.05, 0.93, 4.9, 6.4, 7.4], "bonds_at_the_saddle": "C–H 1.48 Å", "log10_prefactor": 14.6}, {"step": "CHC* → C2* + H*", "times": "2", "rev-vdW-DF2": [0.48, 1.31, 0.7, 2.9, 4.5], "r²SCAN+rVV10": [0.42, 1.31, 0.7, 2.9, 4.5], "optB88-vdW": [0.52, 1.35, 0.3, 2.6, 4.2], "RPBE": [0.55, 1.37, 0.0, 2.4, 4.0], "bonds_at_the_saddle": "C–H 1.60 Å", "log10_prefactor": 14.4}, {"step": "C2* + O* → CCO*", "times": "2", "rev-vdW-DF2": [0.15, 2.1, -9.1, -5.2, -2.5], "r²SCAN+rVV10": [0.38, 2.34, -11.6, -7.3, -4.2], "optB88-vdW": [0.06, 2.11, -9.2, -5.3, -2.5], "RPBE": [-0.3, 2.02, -8.3, -4.5, -1.9], "bonds_at_the_saddle": "C–O 1.78 Å", "log10_prefactor": 13.3}, {"step": "CCO* → CO* + C*", "times": "2", "rev-vdW-DF2": [-0.63, 0.38, 9.0, 9.6, 10.0], "r²SCAN+rVV10": [-0.81, 0.31, 9.7, 10.2, 10.6], "optB88-vdW": [-0.62, 0.43, 8.4, 9.2, 9.7], "RPBE": [-0.59, 0.44, 8.4, 9.1, 9.6], "bonds_at_the_saddle": "C–C 1.76 Å", "log10_prefactor": 13.0}, {"step": "CO* → CO(g)", "times": "5", "rev-vdW-DF2": [2.03, 2.03, -5.3, -1.7, 0.8], "r²SCAN+rVV10": [2.22, 2.22, -7.3, -3.4, -0.6], "optB88-vdW": [1.99, 1.99, -4.8, -1.3, 1.1], "RPBE": [1.65, 1.65, -1.2, 1.7, 3.7], "log10_prefactor": 16.2}, {"step": "C* + H* → CH*", "times": "3", "rev-vdW-DF2": [-0.05, 0.79, 4.9, 6.4, 7.5], "r²SCAN+rVV10": [0.04, 0.86, 4.2, 5.8, 7.0], "optB88-vdW": [-0.11, 0.79, 5.0, 6.4, 7.5], "RPBE": [-0.12, 0.78, 5.1, 6.6, 7.6], "bonds_at_the_saddle": "C–H 1.62 Å", "log10_prefactor": 13.4}, {"step": "2 CH* → C2H2*", "times": "2", "rev-vdW-DF2": [0.42, 1.22, -0.2, 2.1, 3.7], "r²SCAN+rVV10": [0.53, 1.34, -1.6, 1.0, 2.7], "optB88-vdW": [0.45, 1.23, -0.4, 2.0, 3.6], "RPBE": [0.38, 1.17, 0.3, 2.5, 4.1], "bonds_at_the_saddle": "C–C 2.09 Å", "log10_prefactor": 12.8}, {"step": "C2H2* → C2H2(g)", "times": "2", "rev-vdW-DF2": [3.22, 3.22, -17.1, -11.2, -7.1], "r²SCAN+rVV10": [3.5, 3.5, -20.1, -13.7, -9.2], "optB88-vdW": [3.0, 3.0, -14.8, -9.3, -5.5], "RPBE": [2.42, 2.42, -8.7, -4.2, -1.1], "log10_prefactor": 17.1}, {"step": "2 H* → H2*, with no saddle by assumption", "times": "3", "note": "Many starts of H2* fell apart as they relaxed on the learned potential PET-MAD, so the simulation lets it split and rejoin with no saddle, beside any path that has one. DFT didn't test that.", "reaction_energy_eV": {"rev-vdW-DF2": 0.71, "r²SCAN+rVV10": 0.77, "optB88-vdW": 0.67, "RPBE": 0.66}}, {"step": "H2* → H2(g)", "times": "3", "rev-vdW-DF2": [0.52, 0.52, 9.1, 9.9, 10.5], "r²SCAN+rVV10": [0.69, 0.69, 7.3, 8.5, 9.3], "optB88-vdW": [0.44, 0.44, 9.9, 10.6, 11.1], "RPBE": [0.28, 0.28, 11.6, 12.0, 12.3], "log10_prefactor": 14.5}, {"step": "Ru* → Ru(s)", "reaction_energy_eV": {"rev-vdW-DF2": -1.34, "r²SCAN+rVV10": -1.37, "optB88-vdW": -1.26, "RPBE": -1.24}}]}, {"dose": "HCHO", "sum": "2 HCHO(g) → C2H2(g) + H2(g) + 2 O*", "steps": [{"step": "HCHO(g) → HCHO*", "times": "2", "rev-vdW-DF2": [-1.39, 0.0, 5.2, 5.1, 5.1], "r²SCAN+rVV10": [-1.61, 0.0, 5.2, 5.1, 5.1], "optB88-vdW": [-1.36, 0.0, 5.2, 5.1, 5.1], "RPBE": [-0.59, 0.0, 5.2, 5.1, 5.0]}, {"step": "HCHO* → HCO* + H*", "times": "2", "rev-vdW-DF2": [-0.42, 0.13, 13.0, 13.1, 13.1], "r²SCAN+rVV10": [-0.5, 0.1, 13.0, 13.1, 13.1], "optB88-vdW": [-0.33, 0.21, 12.5, 12.7, 12.8], "RPBE": [-0.37, 0.14, 13.0, 13.1, 13.1], "bonds_at_the_saddle": "C–H 1.52 Å", "log10_prefactor": 14.2}, {"step": "HCO* → CH* + O*", "times": "2", "rev-vdW-DF2": [-1.34, 0.81, 4.7, 6.1, 7.2], "r²SCAN+rVV10": [-1.51, 0.89, 3.9, 5.5, 6.6], "optB88-vdW": [-1.33, 0.83, 4.5, 6.0, 7.1], "RPBE": [-1.19, 0.87, 4.0, 5.6, 6.7], "bonds_at_the_saddle": "C–O 1.78 Å", "log10_prefactor": 13.3}, {"step": "2 CH* → C2H2*", "values": "as above"}, {"step": "C2H2* → C2H2(g)", "values": "as above"}, {"step": "2 H* → H2*", "rev-vdW-DF2": [0.71, 0.75, 5.9, 7.5, 8.5], "r²SCAN+rVV10": [0.77, 0.79, 5.4, 7.0, 8.2], "optB88-vdW": [0.67, 0.72, 6.4, 7.9, 8.9], "RPBE": [0.66, 0.7, 6.5, 7.9, 9.0], "bonds_at_the_saddle": "H–H 1.18 Å", "log10_prefactor": 14.1}, {"step": "H2* → H2(g)", "values": "as above"}]}]}, "competing_reactions": {"fastest_steps_of_each_reactant_and_ligand": {"Ru(dmbd)(CO)3*": [{"step": "Ru(dmbd)(CO)3* → Ru(CH3C(CH)C(CH2)CH3)(CO)3* + H*", "note": "Its top is the highest of several saddles.", "rev-vdW-DF2": [-0.33, 0.28, 12.8, 12.9, 13.0], "r²SCAN+rVV10": [-0.41, 0.17, 13.0, 13.1, 13.1], "optB88-vdW": [-0.18, 0.41, 11.4, 11.7, 12.0], "RPBE": [-0.36, 0.57, 9.6, 10.3, 10.8], "bonds_at_the_saddle": "C–H 1.59 Å", "log10_prefactor": 15.3}, {"step": "Ru(dmbd)(CO)3* → Ru(dmbd)(CO)2* + CO*", "values": "as above"}, {"step": "Ru(dmbd)(CO)3* → Ru(CO)3* + dmbd*", "note": "Its top isn't a converged saddle, but is held where a learned potential's was.", "rev-vdW-DF2": [-0.54, 0.3, 2.7, 4.3], "r²SCAN+rVV10": [-0.63, 1.33, -0.3, 2.1, 3.9], "optB88-vdW": [-0.34, 1.31, -0.1, 2.3, 4.0], "RPBE": [-0.5, 1.12, 1.9, 4.0, 5.4], "log10_prefactor": 13.8}, {"step": "Ru(dmbd)(CO)3* → Ru(dmbd)(CO)3(g)", "rev-vdW-DF2": [3.77, 3.77, -20.1, -13.1, -8.2], "r²SCAN+rVV10": [4.39, 4.39, -26.7, -18.5, -12.8], "optB88-vdW": [3.63, 3.63, -18.7, -11.9, -7.1], "RPBE": [0.92, 0.92, 10.2, 12.0, 13.1], "log10_prefactor": 20.1}], "HCHO*": [{"step": "HCHO* → HCO* + H*", "values": "as above"}, {"step": "HCHO* → CH2* + O*", "rev-vdW-DF2": [-1.17, 0.83, 5.0, 6.5, 7.6], "r²SCAN+rVV10": [-1.35, 0.89, 4.5, 6.0, 7.2], "optB88-vdW": [-1.08, 0.82, 5.2, 6.7, 7.7], "RPBE": [-1.02, 0.85, 4.9, 6.4, 7.5], "bonds_at_the_saddle": "C–O 2.03 Å", "log10_prefactor": 13.8}, {"step": "HCHO* → HCHO(g)", "rev-vdW-DF2": [1.39, 1.39, 3.1, 5.5, 7.2], "r²SCAN+rVV10": [1.61, 1.61, 0.8, 3.6, 5.6], "optB88-vdW": [1.36, 1.36, 3.5, 5.8, 7.4], "RPBE": [0.59, 0.59, 11.7, 12.6, 13.1], "log10_prefactor": 17.8}], "dmbd*": [{"step": "dmbd* → CH3C(CH)C(CH2)CH3* + H*", "rev-vdW-DF2": [-0.42, 0.22, 11.9, 12.1, 12.3], "r²SCAN+rVV10": [-0.47, 0.22, 11.8, 12.1, 12.3], "optB88-vdW": [-0.37, 0.27, 11.4, 11.7, 11.9], "RPBE": [-0.39, 0.25, 11.5, 11.8, 12.0], "bonds_at_the_saddle": "C–H 1.56 Å", "log10_prefactor": 14.0}, {"step": "dmbd* → dmbd(g)", "rev-vdW-DF2": [2.54, 2.54, -9.0, -4.2, -0.8], "r²SCAN+rVV10": [2.95, 2.95, -13.4, -7.8, -3.9], "optB88-vdW": [2.28, 2.28, -6.2, -1.9, 1.1], "RPBE": [0.68, 0.68, 10.8, 12.2, 13.1], "log10_prefactor": 18.2}], "CO*": [{"step": "CO* → CO(g)", "values": "as above"}, {"step": "CO* → C* + O*", "rev-vdW-DF2": [-0.25, 2.03, -8.7, -5.1, -2.5], "r²SCAN+rVV10": [-0.44, 2.07, -9.1, -5.4, -2.8], "optB88-vdW": [-0.18, 2.13, -9.8, -5.9, -3.2], "RPBE": [0.21, 2.42, -12.9, -8.5, -5.4], "bonds_at_the_saddle": "C–O 1.77 Å", "log10_prefactor": 12.8}]}, "the_precursor_alone": {"about": "One dose and purge of the precursor on the clean face at 400 °C, in rev-vdW-DF2's simulation.", "gases_given_off_less_taken_up_per_nm2": {"H2(g)": 8.7, "CO(g)": 8.7, "Ru(dmbd)(CO)3(g)": -2.9, "C2H2(g)": 0.25}, "left_on_each_nm2": {"CH3C(C)CCH*": 2.7, "C2*": 1.5, "CH*": 0.096, "CHC*": 0.061}, "one_of_its_routes": "Ru(dmbd)(CO)3(g) → Ru(s) + CH3C(C)CCH* + 1/2 C2H2(g) + 3 CO(g) + 5/2 H2(g)", "steps": [{"step": "Ru(dmbd)(CO)3(g) → Ru(dmbd)(CO)3*", "values": "as above"}, {"step": "Ru(dmbd)(CO)3* → Ru(CH3C(CH)C(CH2)CH3)(CO)3* + H*", "values": "as above"}, {"step": "Ru(CH3C(CH)C(CH2)CH3)(CO)3* → Ru(CO)3* + CH3C(CH)C(CH2)CH3*", "rev-vdW-DF2": [-0.63, 0.07, 11.8, 12.0, 12.1], "r²SCAN+rVV10": [-0.69, 0.11, 11.4, 11.6, 11.8], "optB88-vdW": [-0.53, 0.0, 12.7, 12.7, 12.7], "RPBE": [-0.53, 0.0, 13.0, 13.1, 13.1], "bonds_at_the_saddle": "Ru–C 2.80 Å", "log10_prefactor": 12.6}, {"step": "CH3C(CH)C(CH2)CH3* → CH3C(C)C(CH2)CH3* + H*", "values": "as above"}, {"step": "CH3C(C)C(CH2)CH3* → CH3C(C)C(CH)CH3* + H*", "values": "as above"}, {"step": "CH3C(C)C(CH)CH3* → CH3C(C)CCH3* + CH*", "values": "as above"}, {"step": "Ru(CO)3* → Ru(CO)2* + CO*", "note": "Its top isn't a converged saddle, but is held where a learned potential's was.", "rev-vdW-DF2": [-0.11, 0.21, 11.0, 11.3, 11.6], "r²SCAN+rVV10": [-0.18, 0.24, 10.7, 11.1, 11.4], "optB88-vdW": [-0.08, 0.23, 10.8, 11.2, 11.5], "RPBE": [-0.05, 0.26, 10.4, 10.9, 11.2], "log10_prefactor": 13.2}, {"step": "CH3C(C)CCH3* → CH3C(C)CCH2* + H*", "values": "as above"}, {"step": "CH3C(C)CCH2* → CH3C(C)CCH* + H*", "values": "as above"}, {"step": "Ru(CO)2* → Ru(CO)* + CO*", "rev-vdW-DF2": [0.18, 0.41, 9.1, 9.9, 10.5], "r²SCAN+rVV10": [0.25, 0.51, 8.0, 9.0, 9.7], "optB88-vdW": [0.07, 0.33, 10.0, 10.6, 11.1], "RPBE": [-0.23, 0.13, 12.1, 12.4, 12.6], "bonds_at_the_saddle": "Ru–O 3.27 Å", "log10_prefactor": 13.5}, {"step": "Ru(CO)* → Ru* + CO*", "rev-vdW-DF2": [-0.19, 0.27, 10.0, 10.5, 10.9], "r²SCAN+rVV10": [-0.21, 0.27, 9.9, 10.5, 10.8], "optB88-vdW": [-0.22, 0.26, 10.1, 10.5, 10.9], "RPBE": [-0.22, 0.31, 9.6, 10.2, 10.6], "bonds_at_the_saddle": "Ru–C 2.84 Å", "log10_prefactor": 12.9}, {"step": "CO* → CO(g)", "times": "3", "values": "as above"}, {"step": "2 CH* → C2H2*", "times": "1/2", "values": "as above"}, {"step": "C2H2* → C2H2(g)", "times": "1/2", "values": "as above"}, {"step": "2 H* → H2*, with no saddle by assumption", "times": "5/2", "values": "as above"}, {"step": "H2* → H2(g)", "times": "5/2", "values": "as above"}, {"step": "Ru* → Ru(s)", "values": "as above"}]}, "by_thermodynamics": {"about": "Each reactant's most favourable overall reaction by itself or with the film, whatever its rate, among the calculated solids and this network's gases, by rev-vdW-DF2's free energy at 300 °C.", "Ru(dmbd)(CO)3": {"reaction": "Ru(dmbd)(CO)3(g) → Ru(s) + 5 C(s) + 3/2 CO2(g) + 5/2 CH4(g)", "electronic energy, and free energy at 200, 300 and 400 °C with each gas at 1 bar, in eV": {"rev-vdW-DF2": [-3.3, -4.96, -5.27, -5.58], "r²SCAN+rVV10": [-3.36, -5.02, -5.33, -5.63], "optB88-vdW": [-3.24, -4.9, -5.21, -5.51], "RPBE": [-2.76, -4.42, -4.73, -5.03]}, "agreement": "The functionals agree on the sign at 300 °C, where they differ by up to 0.60 eV, or 12% of its mean size."}, "HCHO": {"reaction": "HCHO(g) → 1/2 CO2(g) + 1/2 CH4(g)", "electronic energy, and free energy at 200, 300 and 400 °C with each gas at 1 bar, in eV": {"rev-vdW-DF2": [-1.35, -1.21, -1.19, -1.17], "r²SCAN+rVV10": [-1.45, -1.31, -1.29, -1.28], "optB88-vdW": [-1.33, -1.19, -1.17, -1.15], "RPBE": [-1.36, -1.22, -1.21, -1.19]}, "agreement": "The functionals agree on the sign at 300 °C, where they differ by up to 0.12 eV, or 10% of its mean size."}}, "decomposition_in_the_gas": {"method": "Single points in Gaussian bases in our DFT code, on PBE0-D3(BJ) structures, for the single steps that a search with the learned potential OrbMol-v2 found likeliest. Saddles have transition-state theory's rates, and bonds that break without one a ceiling, from rejoining at every collision. The rates are for 10 Pa of the vapour in 100 Pa of N2, and are forward ones alone, so less is lost where the products rejoin. Surfaces, chains and routes of several steps aren't counted, and can be far faster. Against 5 measured rates of silanes' and aluminium alkyls' eliminations at high pressure, the rates were off by a mean factor of 18.1 in ωB97M-V, 19.8 in PBE0-D3(BJ) and 86.0 in r²SCAN-D4. As free-energy barriers, in ωB97M-V, 8 differences between them of over 0.2 eV (0.68 on average) were 29% off, and 100% had the right sign. So ωB97M-V missed our pass mark (tenfold, with differences under 50% off and 85% right in sign). No transition metal's rate was checked, nor the slowing at low pressure. These rates aren't in the simulation.", "Ru(dmbd)(CO)3": {"fastest_at_400_°C": "Ru(dmbd)(CO)3 → Ru(dmbd)(CO)2 + CO", "log10 of a ceiling on the calculated channels' forward rate per second at 200, 300 and 400 °C": {"ωB97M-V": [0.7, 3.8, 5.8], "PBE0-D3(BJ)": [-1.4, 2.1, 4.5], "r²SCAN-D4": [-1.9, 1.7, 4.2], "ωB97M(2)": [-1.0, 2.4, 4.8], "CCSD(T)": [0.2, 3.4, 5.5]}}, "HCHO": {"fastest_at_400_°C": "HCHO → CO + H2", "log10 of the calculated channels' forward rate per second at 200, 300 and 400 °C": {"ωB97M-V": [-27.2, -20.6, -16.0], "PBE0-D3(BJ)": [-26.6, -20.1, -15.5], "r²SCAN-D4": [-25.1, -18.9, -14.5], "ωB97M(2)": [-28.1, -21.3, -16.5], "CCSD(T)": [-27.1, -20.5, -15.9]}}}}, "simulated_growth": {"about": "Simulated every 25 °C. Growth is the metal's atoms a nm² in the last cycle, and counts from 0.15. It's unlimited, as in chemical vapour deposition, if it's over 30 or if a dose of the precursor by itself still deposits over a quarter as much after 200 to 1,900 s of it, on the shared steps, which lack any traps or routes that this cycle's add. That deposit may then still be changing, by tenfold or more. What one reactant deposits otherwise is named at about that share, and etching is a net loss of the metal. Such rates assume an endless supply of gas. Self-limited growth needn't be saturated, since the cycle may clear the residues that stop a reactant by itself. A window is where growth is self-limited, the metal's share of the deposit is within 9 at.% of the film's, the precursor doesn't go on depositing with its residues, and no foreign solid is named. One is named only if it's favoured at the end of every dose (in unlimited growth, of the precursor's), among the elements and the incomplete set of compounds, nearly all binary, that were calculated. The face also has to hold over one atom a nm² of each of its foreign elements, even if only in whole ligands, so a solid may be favoured within a window too. Of several, the one that gains most for each of its atoms is named, though another may be more stable. All four functionals put every checked deposition from a halide, a carbonyl or RuO4 too far uphill, by about half of its enthalpy's mean size, so a lack of growth, or etching, may be false even where they agree.", "doubt": "The precursor's carbon has no sink in the model's main runs, so any that stays shuts the face, and limits the growth by assumption. A lack of deposition by the precursor alone, or a window's upper end, is therefore no sign that it's stable. In the other limit, if its carbon can also become graphite with no barrier, which may be too easy, the precursor alone first goes on depositing at 275 °C in rev-vdW-DF2. Only bare C atoms and chains become graphite, so any other fragments can jam the face, and delay that by over 100 K. Growth counts as self-limited at 575 to 650 °C in rev-vdW-DF2; 575 to 650 °C in optB88-vdW, though it's unlimited at a lower temperature. Only thresholds tell the two apart, so it may still rise in step with the dose.", "rev-vdW-DF2": {"°C": [100, 150, 200, 250, 300, 350, 400], "Ru in a cycle": [0, 0, 0, 0.025, 0.051, 0.16, 0.55], "Ru from the precursor alone, with no sink for its carbon": [0.0057, 0, 0, 0, 0, 0, 0.035], "the same if its residues can form solids": [0.0057, 0, 0, 0, 0, 0, 0.06], "Ru from the precursor alone, if its residues can form solids, and its carbon graphite, with no barrier": [0.013, 0, 0, 0.0069, 3.7, 5.2, 38], "C left in broken ligands by its first dose": [9.9, 16, 17, 18, 17, 17, 17], "at_325_°C_where_the_cycles_give_no_growth": {"left_on_each_nm2": {"O*": 3.9, "CH3C(C)CCH*": 3.1, "C2*": 0.51, "CH*": 0.26}, "most_limiting_step": "C2H2* → C2H2(g), in the dose and purge of HCHO. Its barrier on the bare face is 3.22 eV. Made ten times faster both ways, it raises the growth a few cycles later from 0.076 to 0.21, the most of 30 tried that pile up no residue. Over the last 20 of 200 more cycles the mean growth is 0.21 with that haste, and 0.076 without."}}, "r²SCAN+rVV10": {"°C": [100, 150, 200, 250, 300, 350, 400], "Ru in a cycle": [0, 0, 0, 0.0075, 0.18, 0.3, 0.51], "Ru from the precursor alone, with no sink for its carbon": [0.008, 0, 0, 0, 0, 0, 0.0066], "Ru from the precursor alone, if its residues can form solids, and its carbon graphite, with no barrier": [0.0092, 0, 0, 0, 3.7, 4.0, 9.9], "C left in broken ligands by its first dose": [10, 12, 18, 18, 18, 17, 17], "at_275_°C_where_the_cycles_give_no_growth": {"left_on_each_nm2": {"O*": 4.0, "CH3C(C)CCH*": 3.2, "CH*": 0.69, "CHC*": 0.19}}}, "optB88-vdW": {"outcomes": {"50 to 325 °C": "no growth of Ru, with solid C favoured", "350 to 375 °C": "self-limited growth, with solid C favoured", "400 to 550 °C": "unlimited growth, with solid C favoured; the precursor by itself deposits more if its residues can form RuC (which is unstable to its elements at 300 °C, and so stands for an impure film)", "575 to 650 °C": "self-limited growth, with solid C favoured; the precursor by itself deposits more if its residues can form RuC (which is unstable to its elements at 300 °C, and so stands for an impure film)"}, "°C": [100, 150, 200, 250, 300, 350, 400], "Ru in a cycle": [0, 0, 0, 0.024, 0.093, 0.19, 0.64], "Ru from the precursor alone, with no sink for its carbon": [0, 0, 0, 0, 0, 0.011, 0.17], "the same if its residues can form solids": [0, 0, 0, 0, 0, 0.012, 0.24], "Ru from the precursor alone, if its residues can form solids, and its carbon graphite, with no barrier": [0, 0, 0, 0, 3.6, 4.8, 28], "C left in broken ligands by its first dose": [10, 17, 17, 17, 17, 17, 17], "at_325_°C_where_the_cycles_give_no_growth": {"left_on_each_nm2": {"O*": 3.9, "CH3C(C)CCH*": 3.0, "C2*": 0.68, "CH*": 0.14}, "most_limiting_step": "C2H2* → C2H2(g), in the dose and purge of HCHO. Its barrier on the bare face is 3.00 eV. Made ten times faster both ways, it raises the growth a few cycles later from 0.13 to 0.55, the most of 27 tried that pile up no residue. Over the last 20 of 200 more cycles the mean growth is 0.55 with that haste, and 0.13 without."}}, "RPBE": {"outcomes": {"50 to 650 °C": "no growth of Ru, with solid C favoured"}, "°C": [100, 150, 200, 250, 300, 350, 400], "Ru in a cycle": [0, 0, 0, 0, 0.0065, 0.009, 0.012], "Ru from the precursor alone, with no sink for its carbon": [0, 0, 0, 0, 0, 0, 0], "Ru from the precursor alone, if its residues can form solids, and its carbon graphite, with no barrier": [0, 0, 0.59, 4.9, 51, 190, 560], "still_changing_in_the_last_cycle": "200 °C", "C left in broken ligands by its first dose": [6.9, 11, 12, 11, 8.9, 5.8, 4.1], "at_400_°C_where_the_cycles_give_no_growth": {"left_on_each_nm2": {"C*": 3.9, "O*": 0.43, "C2*": 0.14}, "most_limiting_step": "Ru(dmbd)(CO)3* → Ru(dmbd)(CO)2* + CO*, in the dose and purge of Ru(dmbd)(CO)3. Its barrier on the bare face is 0.00 eV. Made ten times faster both ways, it raises the growth a few cycles later from 0.012 to 0.031, the most of 26 tried that pile up no residue. Over the last 20 of 200 more cycles the mean growth is 0.031 with that haste, and 0.012 without."}}, "rev-vdW-DF2, if every adsorbate crowds every other": {"50 to 375 °C": "no growth of Ru, with solid C favoured", "400 to 650 °C": "unlimited growth, with solid C favoured; the precursor by itself deposits more if its residues can form RuC (which is unstable to its elements at 300 °C, and so stands for an impure film)"}}, "one_simulated_cycle": {"about": "Cycle 5 of rev-vdW-DF2's simulation at 375 °C, on each nm². Only the largest amounts are given.", "doses": [{"dose": "Ru(dmbd)(CO)3", "gases_given_off_less_taken_up": {"CO(g)": 2.7, "H2(g)": 1.5, "Ru(dmbd)(CO)3(g)": -0.38, "C2H2(g)": 0.15}, "left_after_its_purge": {"CH3C(C)CCH*": 2.6, "C2*": 1.3, "O*": 1.2, "CH*": 0.22, "CHC*": 0.17, "C*": 0.069}}, {"dose": "HCHO", "gases_given_off_less_taken_up": {"HCHO(g)": -220000, "H2(g)": 220000, "CO(g)": 220000, "C2H2(g)": 1.3, "CO2(g)": 1.0, "CH3CCH(g)": 0.12, "C2H4(g)": 0.028}, "left_after_its_purge": {"O*": 2.8, "CH3C(C)CCH*": 2.5, "C2*": 1.4, "CH*": 0.3, "CHC*": 0.26, "C*": 0.14}}]}, "simulated_window_up_to_400_°C": {"rev-vdW-DF2": "none", "r²SCAN+rVV10": "none", "optB88-vdW": "none", "RPBE": "none", "agreement": "No functional has one.", "rev-vdW-DF2, if every adsorbate crowds every other": "none", "self-limited growth, without the window's other conditions": {"rev-vdW-DF2": "350 to 400 °C", "r²SCAN+rVV10": "300 to 400 °C", "optB88-vdW": "350 to 375 °C", "RPBE": "none"}}}